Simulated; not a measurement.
{"formula": "BaNi2Ir", "space_group": "R-3m", "property": "electric field gradients and quadrupole couplings", "method": {"name": "r²SCAN", "program": "our DFT code", "known_error": "These runs use our DFT code's usual PAW data, as the ground state did."}, "notes": ["The gradients are for atoms at rest. Vzz is the tensor's principal value of largest size. A coupling is the size of eQVzz/h, for the isotope's tabulated quadrupole moment Q (Stone, IAEA, INDC(NDS)-0833, 2021).", "Spin–orbit coupling is left out, which can move the gradients at and beside Ir. In our tests it moved some heavy elements' by next to nothing, and Bi's in Bi₂Se₃ by over half.", "The gradients are those of the magnetic state, whose order, uneven filling of the orbitals or slight distortion can give a site a gradient or an asymmetry that the structure's symmetry forbids. Where it makes a site's atoms differ, the largest is given. An NQR line leaves out the hyperfine field of that order, which would split it.", "The remaining notes are on the crystal's structure and ground state.", "The magnetic orders were compared without spin–orbit coupling, which is strong on Ir, and can change which is lowest."], "caution": "Some of these results are doubtful; see the notes after them.", "values": {"sites": {"Ba": {"Vzz_1e21_V_per_m2": -19.4, "asymmetry": 0.0, "isotope": "137Ba", "quadrupole_coupling_size_MHz": 111, "highest_NQR_line_MHz": 55.4}, "Ni": {"Vzz_1e21_V_per_m2": -0.48, "asymmetry": 0.0, "isotope": "61Ni", "quadrupole_coupling_size_MHz": 1.88, "highest_NQR_line_MHz": 0.94}, "Ir": {"Vzz_1e21_V_per_m2": 17.0, "asymmetry": 0.0, "Vzz_axis": "along c", "isotope": "191Ir", "quadrupole_coupling_size_MHz": 336, "highest_NQR_line_MHz": 168}}}, "structure": {"cell": {"a": 4.202, "c": 16.267}, "sites": [["Ba", "3a", 0, 0, 0], ["Ni", "6c", 0, 0, 0.1803], ["Ir", "3b", 0, 0, 0.5]], "relaxed_in": "r²SCAN", "starting_structure": "a calculated one from the Alexandria database"}, "ground_state": {"method": "r²SCAN", "program": "our DFT code", "energy_above_hull_meV_per_atom": 26, "magnetic_order": "ferromagnetic", "kind_of_order_is_decided_in_this_method": false}, "notes_on_the_results": {"notes": ["By Löwdin's projections in our DFT code, Ir's d orbitals hold 8.08 electrons, and dxy + dx²−y² − (dxz + dyz)/2 − dz² is −0.40, with z along the axis of Vzz. These counts move charge from anions to cations, so they compare only between sites with like neighbours, and to about 0.03 electron. A positive imbalance makes Vzz more positive, but uneven p orbitals, which aren't counted, often outweigh it.", "The gradient at Ir is less sure than the known error says.", "The gradient at Ni is less sure than the known error says. In our repeats of gradients over 0.3 × 10²¹ V/m² that passed our other checks, our DFT code's and VASP's sizes differed by over a quarter at 17 of 48 sites of Ni, against 4% of the sites of most other elements.", "At Ba and Ni, a coarser mesh of k-points may change the gradient by up to a quarter, or by 0.04 × 10²¹ V/m² where it is small.", "The remaining notes are on the crystal's structure and ground state.", "The magnetic order is undecided, since the lowest states are too close to rank with confidence. DFT often gives a metal weak moments that the real one lacks, so this one's may not be real."]}, "run_times": {"this_property": ["Our DFT code, r²SCAN single point with electric field gradients (4 atoms, 12,544 k-points, spin-polarised): 2.0 min on 16 vCPUs (Intel Xeon).", "Our DFT code, r²SCAN single point with electric field gradients on a coarser k-mesh as a check (4 atoms, 5,324 k-points, spin-polarised): 3.6 min on 4 vCPUs (Intel Xeon).", "Our DFT code, r²SCAN single point (4 atoms, 2,704 k-points, spin-polarised): 33 s on 16 vCPUs (AMD EPYC).", "Together these used 55 vCPU-minutes."]}}